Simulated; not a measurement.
{"fragment": "Ir(CH2CHCH2)3", "formula": "IrC9H15", "covered_by": "O*, 12 in the cell, or 7.4 a nm²", "face": "Ir(111)", "about": "Part of a network of reactions for the thermal atomic layer deposition of Ir on itself. The slab was cut from the crystal at rev-vdW-DF2's lattice (a = 3.859 Å), and is 11.1 Å thick, with its lowest 67% of atoms held. In rev-vdW-DF2's tests of this slab with Cl, CO and an adatom, a finer k-mesh than the energies' moved an energy of adsorption by up to 0.02 eV (1.0%), a wider cell (where the site was the same) by 0.05 eV (2.3%), and more held layers by 0.06 eV (2.9%), where the percentages are of those energies' mean size.", "method": "Plane-wave PAW DFT in our DFT code. rev-vdW-DF2 made the structures and vibrations, from starts that learned potentials proposed, and r²SCAN+rVV10, optB88-vdW and RPBE are single points on those structures. optB88-vdW is close kin to rev-vdW-DF2, so their agreement shows little. RPBE has no dispersion, so it binds large fragments too weakly, to the slab and to each other. A star marks what is adsorbed. Energies are electronic, with no zero-point energy unless they say so. PET-MAD ran with D3 dispersion. The slab is Ir150, with its lowest 100 atoms held, in a cell of 1.61 nm² by 32.5 Å, with a dipole correction. Its k-mesh is 2×2 shifted for structures and 3×3 shifted for energies, which are extrapolated from a Gaussian smearing of 0.2 eV. Each energy had a search for lower electronic states. rev-vdW-DF2's also tested for a magnet, and the other methods have spin only where it found one. In a bond or a structure the slab's atoms are marked (s) and the layer's (l), and z is from the slab's highest atom under the layer alone. Atoms count as bonded within 1.22 times the sum of their covalent radii plus 0.1 Å, and hollows of different stacking aren't told apart. Wavenumbers are with the slab held still, so by the reduced mass the stretch of a bond to one of its atoms is too low, by up to about half where that atom is much the lighter. The layer is held still too, so the stretch of a heavy atom's bond to one of its light atoms can be several times too low. The layer's copies are spectators, and whatever the equation names is added to them. Every structure has that same count, which stay whole on the slab but are arranged anew, and its energy is taken against the layer alone, as its own search arranged it, which needn't be the lowest way. What is added can squeeze the spectators into the rest of a small cell, which can cost more than on a wide face at this coverage. Only a metal atom that is added, bare or in a complex, may bond to spectators, and not if one of its ligands is their like. Any other bond to one counts as another species, and so as another step. Whether such a layer would form, or last at a process's temperature, isn't tested here.", "the_layer_alone_in_rev-vdW-DF2": {"copies_by_their_bonds": {"O to 3 Ir": 12}}, "known_errors": ["Against 9 binding energies of H, O and small molecules on Ru, Rh and Ir, derived from measurements, the mean absolute error was 0.33 eV (29% of the mean size) in rev-vdW-DF2, 0.49 (43%) in r²SCAN+rVV10, 0.33 (29%) in optB88-vdW and 0.29 (25%) in RPBE. In rev-vdW-DF2, all of them were too strong. RPBE's error is mostly that of NH₃ and two alkanes, which it binds too weakly or not at all. In rev-vdW-DF2, 7 differences between them of over 0.2 eV (0.61 on average) were 25% off, and 100% had the right sign. So rev-vdW-DF2 missed our pass mark (0.2 eV and 25%, with differences under 50% off and 85% right in sign). Trends between faces are barely tested. No measured case had a halogen, a precursor or a large ligand, or was on Mo or a compound.", "In all 26 whole reactions that were checked against tabulated enthalpies (of metal halides, carbonyls and RuO₄), all four methods put the way from the gaseous precursor to the film too far uphill, by a mean 1.6 to 1.9 eV a molecule (47% to 57% of the mean size). Their spread doesn't show this error, and how it's shared among the steps is unknown.", "That check is of clean faces. Among spectators only two values were checked, water's binding among O on Ru and CO's barrier to burning among O on Rh (with 0.44 of a layer, against the measured 0.5), and the mean absolute error was 0.18 eV (20% of the mean size) in rev-vdW-DF2, 0.33 (37%) in r²SCAN+rVV10, 0.18 (21%) in optB88-vdW and 0.27 (30%) in RPBE. These are too few for a pass.", "A lower arrangement may exist. A fragment that is no step's reactant has seldom had such a start.", "Of 161 random states and tops on covered faces, a search twice as long from another seed found one lower by over 0.1 eV for 29 (18%), by 1.12 eV at most, and only a higher one for 25. It found one for 1 of the 2 that had none.", "In 14 random cases with no spin in the narrower cells, VASP's r²SCAN+rVV10 gave the saddles' heights over their two ends within 0.008 eV of this program's on average (1.0% of their mean size), and 0.04 eV at worst."], "search": "The learned potential PET-MAD relaxed 56 starts, and then 48 changes to the lowest. The starts brought the free molecule down onto the layer or into a hole in it, or took its poses from the clean face, so a lower form may lie behind a barrier. Another learned potential relaxed the lowest again. DFT relaxed 5 of the proposed structures.", "reaction": "Ir(CH2CHCH2)3(g) → Ir(CH2CHCH2)3*", "its_energy_eV": {"covered": {"rev-vdW-DF2": -1.29, "r²SCAN+rVV10": -1.61, "optB88-vdW": -1.46, "RPBE": 0.27, "range": "1.88 eV, 162% of their mean size (0.32 eV without RPBE)", "signs": "differ, but only by RPBE's"}, "clean": {"rev-vdW-DF2": -1.47, "r²SCAN+rVV10": -1.8, "optB88-vdW": -1.54, "RPBE": 0.05}}, "rise_from_the_clean_face_eV": {"rev-vdW-DF2": 0.18, "r²SCAN+rVV10": 0.19, "optB88-vdW": 0.08, "RPBE": 0.21, "range": "0.13 eV, 79% of their mean size (0.11 eV without RPBE)", "signs": "agree"}, "in_rev-vdW-DF2": {"bonded": "C to 1 Ir", "bonded_on_the_clean_face": "C to 1 Ir (×2)", "bonds_to_the_slab_Å": {"C15–Ir(s)": [2.18]}, "own_bonds_Å": {"Ir1–C2": 2.31, "Ir1–C5": 2.19, "C2–C5": 1.4, "Ir1–C7": 2.12, "C5–C7": 1.45, "Ir1–C10": 2.23, "Ir1–C13": 2.19, "C10–C13": 1.4, "Ir1–C15": 2.46, "C13–C15": 1.47, "C15–H17": 1.15, "Ir1–C18": 2.23, "Ir1–C21": 2.17, "C18–C21": 1.41, "Ir1–C23": 2.19, "C21–C23": 1.43}, "bader_charge_e": 0.59, "bader_charges_e": {"Ir1": 0.6, "C2": -0.08, "C5": -0.05, "C7": -0.09, "C10": -0.1, "C13": -0.05, "C15": -0.19, "C18": -0.1, "C21": -0.05, "C23": -0.11}, "work_function_eV": {"the_layer_alone": 6.26, "with_it": 4.43}, "wavenumbers_cm-1": "29 32 45 53 76 89 105 158 164 195 209 262 272 305 345 372 381 400 417 448 458 527 554 567 735 768 793 800 806 817 901 906 916 924 947 957 968 980 987 993 998 1007 1008 1017 1111 1173 1192 1192 1212 1226 1227 1333 1383 1385 1389 1447 1456 1479 1487 1489 2538 3007 3020 3027 3036 3039 3054 3061 3069 3082 3097 3109 3114 3125 3144", "to_the_nearest_spectators_Å": ["H17–O(l) 2.16", "H16–O(l) 2.21", "H12–O(l) 2.34"], "structure_Å": "Ir1 0.00 0.00 4.29; C2 1.04 2.04 3.95; H3 2.06 1.82 4.28; H4 0.95 2.52 2.98; C5 -0.02 2.12 4.86; H6 -0.92 2.67 4.59; C7 -0.02 1.24 6.01; H8 0.91 1.12 6.57; H9 -0.92 1.23 6.64; C10 -1.98 0.65 3.51; H11 -2.77 0.84 4.24; H12 -1.77 1.48 2.83; C13 -1.72 -0.67 3.12; H14 -2.32 -1.49 3.52; C15 -0.67 -1.01 2.15; H16 -0.34 -2.04 2.28; H17 0.21 -0.28 2.25; C18 2.04 -0.89 4.47; H19 2.19 -1.38 3.50; H20 2.87 -0.26 4.80; C21 1.16 -1.41 5.45; H22 1.29 -1.13 6.49; C23 -0.04 -2.06 5.03; H24 -0.78 -2.32 5.79; H25 -0.01 -2.75 4.17; Ir(s) -0.84 -0.84 -0.02; O(l) 1.83 0.74 1.24; O(l) -0.76 -3.95 1.25; O(l) -2.21 3.13 1.24"}, "notes": ["Ir(CH2CHCH2)3* is bound differently on the clean face (C to 1 Ir (×2)), so the two faces' values are of unlike states."], "run_times": ["a search for a fragment's layers with the learned potential PET-MAD (179 atoms): 2,130 s on 16 vCPUs (AMD EPYC).", "anneals by molecular dynamics, and relaxations with a learned potential, and not DFT (162 atoms): 146 s on one shared H100.", "relaxations with a learned potential, and not DFT, 2 runs (162 to 187 atoms): 1 to 2 s each on one shared H100.", "rev-vdW-DF2 relaxation of a slab in our DFT code, 9 runs (162 to 187 atoms): 179 to 4,963 s each on 16 vCPUs (AMD EPYC, Intel Xeon).", "a run of our DFT code that needed more memory, 3 runs (162 to 187 atoms): 199 to 336 s each on 16 vCPUs (AMD EPYC, Intel Xeon).", "rev-vdW-DF2 single point on a slab in our DFT code, with a search for lower electronic states, 3 runs (162 to 187 atoms): 723 to 1,606 s each on 32 vCPUs (AMD EPYC, Intel Xeon).", "a search for a fragment's poses with the learned potential PET-MAD (175 atoms): 2,022 s on 16 vCPUs (AMD EPYC).", "a search for a fragment's poses among spectators with the learned potential PET-MAD (187 atoms): 929 s on 16 vCPUs (Intel Xeon).", "r²SCAN+rVV10 single point on a slab in our DFT code, with a search for lower electronic states, 2 runs (162 to 187 atoms): 968 to 4,553 s each on 16 vCPUs (AMD EPYC, Intel Xeon).", "optB88-vdW single point on a slab in our DFT code, with a search for lower electronic states, 2 runs (162 to 187 atoms): 267 to 389 s each on 16 vCPUs (AMD EPYC).", "RPBE single point on a slab in our DFT code, with a search for lower electronic states, 2 runs (162 to 187 atoms): 201 to 423 s each on 16 vCPUs (AMD EPYC, Intel Xeon).", "rev-vdW-DF2 single point on a slab in our DFT code, with a search for lower electronic states (162 atoms): 91 s on 16 vCPUs (AMD EPYC).", "rev-vdW-DF2 force constants of an adsorbate by finite differences in our DFT code, 5 runs (187 atoms): 2,041 to 2,579 s each on 16 vCPUs (AMD EPYC, Intel Xeon)."]}